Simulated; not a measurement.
{"formula": "Mg3WN4", "space_group": "Pmn2_1", "property": "Raman spectrum", "method": {"name": "harmonic modes at Γ, from force constants, Born charges and Raman tensors by perturbation theory in r²SCAN, with Placzek's formula for a powder's areas at 532 nm and 300 K, off resonance", "program": "The DFT code, with our own scripts for the modes, their symmetries and their areas", "known_error": "In our tests on 40 insulators, half of 110 measured Raman lines were met within 1.4%, and nine in ten within 7%; the line of largest area was the one that is measured strongest in 8 of 10 crystals (whose spectra we took from memory), and no efficiency was set against a measured one."}, "notes": ["Strongest means of largest area. Widths aren't calculated, and a narrow line may stand taller.", "Only a few kinds of bond are examined in naming a mode's motion, so it may also stretch others.", "Polar modes are given at their transverse frequencies, with only the Raman area that is scattered within about 15 cm⁻¹ of those. Their longitudinal and oblique waves scatter at other frequencies, and are left out of the lines, the total and the shares.", "The values leave out spin–orbit coupling.", "The remaining notes are on the crystal's structure and ground state.", "The gap in r²SCAN is typically 20 to 30% too narrow, by our tests."], "values": {"lines_allowed_by_symmetry": 45, "strongest_line_cm-1": 911, "strongest_line_percent_of_area": 51, "strongest_line_efficiency_1e-9_per_cm_per_sr": 240, "total_efficiency_1e-9_per_cm_per_sr": 470, "lines": [{"frequency_cm-1": 124, "symmetry": "A2", "area_percent_of_strongest": 3, "kinetic_energy_and_motion": "W 75%"}, {"frequency_cm-1": 139, "symmetry": "A1", "area_percent_of_strongest": 1, "kinetic_energy_and_motion": "W 83%"}, {"frequency_cm-1": 145, "symmetry": "B2", "area_percent_of_strongest": "<1", "kinetic_energy_and_motion": "W 86%"}, {"frequency_cm-1": 192, "symmetry": "A2", "area_percent_of_strongest": 3, "kinetic_energy_and_motion": "Mg 69%, N 30%"}, {"frequency_cm-1": 219, "symmetry": "A1", "area_percent_of_strongest": 4, "kinetic_energy_and_motion": "Mg 72%, N 26%"}, {"frequency_cm-1": 240, "symmetry": "B1", "area_percent_of_strongest": 2, "kinetic_energy_and_motion": "Mg 70%, N 23%"}, {"frequency_cm-1": 241, "symmetry": "B2", "area_percent_of_strongest": 6, "kinetic_energy_and_motion": "Mg 87%"}, {"frequency_cm-1": 243, "symmetry": "A2", "area_percent_of_strongest": 1, "kinetic_energy_and_motion": "Mg 85%"}, {"frequency_cm-1": 260, "symmetry": "B1", "area_percent_of_strongest": 2, "kinetic_energy_and_motion": "Mg 66%, N 20%"}, {"frequency_cm-1": 265, "symmetry": "A1", "area_percent_of_strongest": "<1", "kinetic_energy_and_motion": "Mg 64%, W 30%"}, {"frequency_cm-1": 276, "symmetry": "A2", "area_percent_of_strongest": 2, "kinetic_energy_and_motion": "Mg 63%, N 27%"}, {"frequency_cm-1": 278, "symmetry": "B2", "area_percent_of_strongest": "<1", "kinetic_energy_and_motion": "Mg 62%, W 29%"}, {"frequency_cm-1": 305, "symmetry": "A1", "area_percent_of_strongest": "<1", "kinetic_energy_and_motion": "Mg 95%"}, {"frequency_cm-1": 306, "symmetry": "B1", "area_percent_of_strongest": "<1", "kinetic_energy_and_motion": "Mg 92%"}, {"frequency_cm-1": 318, "symmetry": "A2", "area_percent_of_strongest": "<1", "kinetic_energy_and_motion": "Mg 85%"}, {"frequency_cm-1": 324, "symmetry": "B2", "area_percent_of_strongest": "<1", "kinetic_energy_and_motion": "Mg 70%, N 30%"}, {"frequency_cm-1": 333, "symmetry": "B1", "area_percent_of_strongest": "<1", "kinetic_energy_and_motion": "Mg 88%"}, {"frequency_cm-1": 355, "symmetry": "A1", "area_percent_of_strongest": 6, "kinetic_energy_and_motion": "Mg 88%"}, {"frequency_cm-1": 363, "symmetry": "B2", "area_percent_of_strongest": "<1", "kinetic_energy_and_motion": "Mg 95%"}, {"frequency_cm-1": 369, "symmetry": "A1", "area_percent_of_strongest": 7, "kinetic_energy_and_motion": "Mg 89%"}, {"frequency_cm-1": 377, "symmetry": "B2", "area_percent_of_strongest": 1, "kinetic_energy_and_motion": "Mg 92%"}, {"frequency_cm-1": 440, "symmetry": "A2", "area_percent_of_strongest": "<1", "kinetic_energy_and_motion": "N 68%, Mg 32%"}, {"frequency_cm-1": 443, "symmetry": "B2", "area_percent_of_strongest": 4, "kinetic_energy_and_motion": "N 66%, Mg 34%"}, {"frequency_cm-1": 453, "symmetry": "B1", "area_percent_of_strongest": 2, "kinetic_energy_and_motion": "N 94%"}, {"frequency_cm-1": 459, "symmetry": "A1", "area_percent_of_strongest": "<1", "kinetic_energy_and_motion": "N 74%, Mg 25%"}, {"frequency_cm-1": 464, "symmetry": "A1", "area_percent_of_strongest": 7, "kinetic_energy_and_motion": "N 80%, Mg 16%"}, {"frequency_cm-1": 470, "symmetry": "A2", "area_percent_of_strongest": 2, "kinetic_energy_and_motion": "N 72%, Mg 28%"}, {"frequency_cm-1": 472, "symmetry": "B1", "area_percent_of_strongest": "<1", "kinetic_energy_and_motion": "N 80%, Mg 20%"}, {"frequency_cm-1": 513, "symmetry": "B2", "area_percent_of_strongest": "<1", "kinetic_energy_and_motion": "N 91%"}, {"frequency_cm-1": 521, "symmetry": "A1", "area_percent_of_strongest": "<1", "kinetic_energy_and_motion": "N 88%"}, {"frequency_cm-1": 524, "symmetry": "B2", "area_percent_of_strongest": 2, "kinetic_energy_and_motion": "N 81%, Mg 18%"}, {"frequency_cm-1": 524, "symmetry": "B1", "area_percent_of_strongest": 2, "kinetic_energy_and_motion": "N 78%, Mg 22%"}, {"frequency_cm-1": 532, "symmetry": "B2", "area_percent_of_strongest": 9, "kinetic_energy_and_motion": "N 90%"}, {"frequency_cm-1": 534, "symmetry": "A2", "area_percent_of_strongest": 3, "kinetic_energy_and_motion": "N 83%, Mg 17%"}, {"frequency_cm-1": 535, "symmetry": "A1", "area_percent_of_strongest": 3, "kinetic_energy_and_motion": "N 92%"}, {"frequency_cm-1": 559, "symmetry": "A2", "area_percent_of_strongest": "<1", "kinetic_energy_and_motion": "N 90%"}, {"frequency_cm-1": 561, "symmetry": "B1", "area_percent_of_strongest": 12, "kinetic_energy_and_motion": "N 87%"}, {"frequency_cm-1": 719, "symmetry": "B1", "area_percent_of_strongest": "<1", "kinetic_energy_and_motion": "N 91%; stretches W–N"}, {"frequency_cm-1": 736, "symmetry": "A1", "area_percent_of_strongest": "<1", "kinetic_energy_and_motion": "N 91%; stretches W–N"}, {"frequency_cm-1": 760, "symmetry": "A1", "area_percent_of_strongest": 5, "kinetic_energy_and_motion": "N 93%; stretches W–N"}, {"frequency_cm-1": 771, "symmetry": "A2", "area_percent_of_strongest": 1, "kinetic_energy_and_motion": "N 91%; stretches W–N"}, {"frequency_cm-1": 780, "symmetry": "B2", "area_percent_of_strongest": "<1", "kinetic_energy_and_motion": "N 92%; stretches W–N"}, {"frequency_cm-1": 791, "symmetry": "B2", "area_percent_of_strongest": "<1", "kinetic_energy_and_motion": "N 92%; stretches W–N"}, {"frequency_cm-1": 911, "symmetry": "A1", "area_percent_of_strongest": 100, "kinetic_energy_and_motion": "N 100%; stretches W–N"}, {"frequency_cm-1": 917, "symmetry": "B2", "area_percent_of_strongest": "<1", "kinetic_energy_and_motion": "N 98%; stretches W–N"}], "optical_modes_by_where_symmetry_allows_them": {"Raman": "10A2", "Raman and infrared": "13A1 + 9B1 + 13B2"}, "mean_electronic_permittivity": 4.57}, "structure": {"cell": {"a": 6.734, "b": 5.821, "c": 5.243}, "sites": [["Mg", "2a", 0, 0.1622, 0], ["Mg", "4b", 0.2477, 0.3312, 0.4994], ["W", "2a", 0, 0.8295, 0.4911], ["N", "2a", 0, 0.1361, 0.5978], ["N", "2a", 0, 0.8271, 0.1378], ["N", "4b", 0.2308, 0.6772, 0.5986]], "relaxed_in": "r²SCAN", "starting_structure": "a calculated one from the Open Quantum Materials Database"}, "ground_state": {"method": "r²SCAN", "program": "dft", "energy_above_hull_meV_per_atom": 0, "magnetic_order": "none"}, "notes_on_the_results": {"notes": ["In the vibration at 911 cm⁻¹, with the largest move of an atom taken as 0.1 Å, the first-order changes of length include +0.10 Å for W–N (1.85 to 1.88 Å long) and −0.05 to −0.03 Å for Mg–N (2.06 to 2.11 Å long, and changing most at 2.08).", "For the three strongest lines, the sites with at least 15% of the kinetic energy are: N3 (50%), N1 (25%) and N2 (25%) in the A1 line at 911 cm⁻¹; N2 (56%) and N3 (21%) in the B1 line at 561 cm⁻¹; N3 (66%) and N2 (17%) in the B2 line at 532 cm⁻¹. An element's sites are numbered in the structure's order.", "A separate calculation of its harmonic spectrum, by frozen waves, found no imaginary mode at its own wavevectors."]}, "run_times": {"this_property": ["r²SCAN DFPT Γ-point phonons, permittivity and Born charges with their ground state (16 atoms, 48 k-points, further k-points of its own for the field's response): 95 s on 4 vCPUs (Intel Xeon Platinum 8488C).", "r²SCAN DFPT Raman tensors and χ⁽²⁾ with their ground state (16 atoms, 3×3×3 k-mesh, 48-point k-mesh for the density and further k-points of its own for the field's response): 39 s on 16 vCPUs (AMD EPYC).", "Together these used 17 vCPU-minutes."]}}